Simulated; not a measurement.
{"formula": "Fe2Ta2O7", "space_group": "C2/m", "property": "effective masses", "method": {"name": "r²SCAN+U without spin–orbit coupling or phonons, as the bare bands' conductivity masses, averaged over each edge's carriers at 300 K", "program": "The DFT code and BoltzTraP2 26.3.1"}, "notes": ["A carrier's mass is the harmonic mean over directions.", "The distance to the next band is the least at one k-point, among the states within 0.1 eV of the edge.", "Spin–orbit coupling on its heavy atoms can change the masses markedly.", "The moments are held in their order, which a real crystal may have lost at 300 K. Another order, even of nearly the same energy, can halve or double a heavy mass.", "Values are capped at 50 mₑ. A heavier mass is only rough, and the interpolation's noise can make it far too light.", "These masses can depend strongly on the U, and with the same U two codes differed by a quarter in one of our tests. Real carriers in such a crystal may hop as small polarons, which are left out.", "The remaining notes are on the crystal's structure and ground state.", "In our tests on oxides, the gap in r²SCAN with a U missed measured ones by 0.5 eV on average, and was about as often too wide as too narrow.", "r²SCAN+U can choose the wrong magnetic order, or give one to a crystal that really has none."], "caution": "Some of these results are doubtful; see the notes after them.", "structure": {"cell": {"a": 6.547, "b": 8.994, "c": 5.28, "beta": 99.46}, "sites": [["Fe", "4g", 0, 0.3075, 0], ["Ta", "4i", 0.2593, 0, 0.3881], ["O", "2c", 0, 0, 0.5], ["O", "4i", 0.4333, 0, 0.7202], ["O", "8j", 0.2309, 0.1725, 0.1962]], "relaxed_in": "r²SCAN+U (U = 2.5 eV on Fe)", "starting_structure": "a calculated one from the Alexandria database"}, "values": {"electron_mass_mₑ": 2.3, "electron_masses_by_direction_mₑ": {"at 9° from the normal to the bc plane": 1.8, "at 9° from c": 2.5, "along b": 3.0}, "electron_density_of_states_mass_mₑ": 2.6, "effective_density_of_conduction_states_at_300_K_per_cm3": 1e+20, "distance_to_the_next_conduction_band_of_its_spin_eV": 0.17, "hole_mass_mₑ": 15, "hole_masses_by_direction_mₑ": {"along b": 5.5, "at 17° from the normal to the ab plane": "over 50", "at 17° from a": "over 50"}, "hole_density_of_states_mass_mₑ": 13, "effective_density_of_valence_states_at_300_K_per_cm3": 1.2e+21, "distance_to_the_next_valence_band_of_its_spin_eV": 0.05}, "ground_state": {"method": "r²SCAN+U", "program": "dft", "energy_above_hull_meV_per_atom": 84, "magnetic_order": "antiferromagnetic"}, "notes_on_the_results": {"notes": ["Holes: 5.55 mₑ along b, 63 at 17° from the normal to the ab plane and 230 at 17° from a, with a harmonic mean of 15.0. Their density-of-states mass, with all bands and valleys, is 13.2 mₑ. At the edge's own wavevector, the next band of its spin lies 0.15 eV lower. Among the states within 0.1 eV of the edge, that vertical distance falls to about 0.05 eV.", "The magnetic cell is twice as large as the crystal's primitive cell. That folds the bands, so the next band can be the same one, brought from another wavevector.", "The remaining notes are on the crystal's structure and ground state.", "The lowest calculated mixture of competing phases rests on the fitted energy of Fe, with which that metal's compounds are usually off by 0.1 eV for each of its atoms, and seldom by over 0.3. Alloys and other metal-rich compounds of Fe are left out in r²SCAN+U, and one of them might lower the mixture."], "on_the_method": {"known_error": "We have no test on magnets or on bands as narrow as its holes', whose masses depend strongly on the functional and the U, and whose real carriers often hop as small polarons."}}, "run_times": {"this_property": ["r²SCAN+U single point with band energies, 5 runs (22 atoms, 144 k-points, spin-polarised): from 30 s (bands at 54 k-points) to 80 s (bands at 320 k-points) on 16 vCPUs (AMD EPYC), summing to 5.0 min.", "BoltzTraP2, band interpolation and Boltzmann transport (22 atoms, 12 bands, 574 irreducible k-points): 6 s on 4 vCPUs (Intel Xeon).", "Together these used 80 vCPU-minutes."]}}